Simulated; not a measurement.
{"formula": "GeF4", "space_group": "I-43m", "property": "electric field gradients and quadrupole couplings", "method": {"name": "r²SCAN+rVV10", "program": "dft", "known_error": "In our tests on 74 crystals, 83 quadrupole couplings of various elements lay typically 10% from the measured ones, and within 25% four times in five, though small ones can be far off."}, "notes": ["The gradients are for atoms at rest. Vzz is the tensor's principal value of largest size.", "The remaining notes are on the crystal's structure and ground state.", "A real form can lie above another if it is made at high pressure or temperature. DFT can also misrank two forms, as r²SCAN puts rutile above anatase, and hcp Co above bcc.", "In a crystal of molecules, the gap in r²SCAN+rVV10 was typically 35 to 45% narrower than by G₀W₀ in our tests."], "values": {"sites": {"Ge": {"Vzz_1e21_V_per_m2": 0.0}, "F": {"Vzz_1e21_V_per_m2": 18.4, "asymmetry": 0.0, "Vzz_axis": "along ⟨111⟩ (towards a neighbouring Ge)"}}}, "structure": {"cell": {"a": 5.271}, "sites": [["Ge", "2a", 0, 0, 0], ["F", "8c", 0.1852, 0.1852, 0.1852]], "relaxed_in": "r²SCAN+rVV10", "starting_structure": "a measured one from the Crystallography Open Database"}, "ground_state": {"method": "r²SCAN+rVV10", "program": "dft", "energy_above_hull_meV_per_atom": 25, "magnetic_order": "none"}, "notes_on_the_results": {"notes": ["Among the atoms of F, Vzz lies along 4 different directions.", "By Löwdin's projections, F's p orbital along the axis of Vzz holds 1.71 electrons, and the two across it 1.93 each on average. These counts move charge from anions to cations, so they compare only between sites with like neighbours, and to about 0.03 electron. In our tests such counts followed large changes of a gradient, but not always those of about 10%.", "The remaining notes are on the crystal's structure and ground state.", "Its volume ends 11% smaller than in the measured structure from which it began. The calculation leaves out thermal and zero-point expansion.", "The crystal lies 25 meV per atom above another structure of this formula, one from our own calculations in space group Cmce, whose strongest bonds, judged by their lengths, form layers."]}, "run_times": {"this_property": ["r²SCAN+rVV10 single point with electric field gradients (5 atoms, 8×8×8 k-mesh): 4 s on 4 vCPUs (AMD EPYC).", "r²SCAN+rVV10 single point (5 atoms, 8×8×8 k-mesh): 5 s on 4 vCPUs (AMD EPYC).", "Together these used 36 vCPU-seconds."]}}